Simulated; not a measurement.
{"formula": "LiUO2(AsO4)", "space_group": "P-1", "property": "elastic stiffness", "method": {"name": "r²SCAN, from the stresses under strains of about 1% with the atoms relaxed, at 0 K", "program": "dft", "known_error": "In our tests of r²SCAN on semiconductors and insulators without moments, the bulk modulus was typically 6% from the measured one (167 crystals), and the shear modulus 4%, mostly too high (57)."}, "notes": ["The constants are the independent ones, in Voigt's notation, with x along a and y in the plane of a and b.", "The first three moduli are a polycrystal's, as Hill's means of Reuss's and Voigt's bounds, and they give the sound speeds and the Debye temperature. The hydrostatic bulk modulus is a single crystal's, in the limit of zero pressure. The minimum conductivity is Cahill's estimate of what vibrations alone would carry in the same solid fully disordered, at high temperature, and isn't the crystal's.", "An elastically stable crystal can still have unstable vibrations.", "The values leave out spin–orbit coupling.", "The remaining notes are on the crystal's structure and ground state.", "Where empty 5f levels set the gap, that in r²SCAN can be far narrower than a hybrid functional's, and we haven't tested it against measurement.", "With spin–orbit coupling a gap in r²SCAN is usually too narrow, so it needn't be nearer the real one than the gap without."], "structure": {"cell": {"a": 5.044, "b": 5.338, "c": 10.11, "alpha": 89.42, "beta": 97.24, "gamma": 104.84}, "sites": [["Li", "2i", 0.0464, 0.4383, 0.7708], ["U", "1a", 0, 0, 0], ["U", "1h", 0.5, 0.5, 0.5], ["As", "2i", 0.4141, 0.0161, 0.7418], ["O", "2i", 0.1803, 0.4964, 0.3972], ["O", "2i", 0.189, 0.8284, 0.8364], ["O", "2i", 0.2302, 0.308, 0.9747], ["O", "2i", 0.2755, 0.8594, 0.1661], ["O", "2i", 0.286, 0.257, 0.6729], ["O", "2i", 0.4587, 0.8285, 0.6195]], "relaxed_in": "r²SCAN", "starting_structure": "a calculated one from the Materials Project"}, "values": {"bulk_modulus_GPa": 49.3, "shear_modulus_GPa": 22.9, "young_modulus_GPa": 59.5, "poisson_ratio": 0.3, "elastically_stable": true, "elastic_constants_GPa": {"C11": 68.8, "C12": 27.4, "C13": 48.3, "C22": 63.9, "C23": 53.8, "C33": 115, "C44": 24.5, "C55": 42.7, "C66": 21.1, "C14": -0.3, "C15": -0.1, "C16": -10.8, "C24": -11.3, "C25": -0.1, "C26": -5.0, "C34": -6.8, "C35": -12.5, "C36": -11.0, "C45": -5.0, "C46": -0.1, "C56": -1.7}, "density_g_per_cm3": 5.29, "hydrostatic_bulk_modulus_GPa": 42.2, "bulk_modulus_bounds_GPa": [42.2, 56.3], "shear_modulus_bounds_GPa": [20.3, 25.6], "universal_anisotropy_index": 1.6, "bulk_over_shear_modulus": 2.15, "young_moduli_along_x_y_z_GPa": [45.1, 35.1, 54.6], "linear_compressibilities_along_x_y_z_per_TPa": [11.3, 13.5, -1.08], "longitudinal_sound_speed_km_per_s": 3.88, "transverse_sound_speed_km_per_s": 2.08, "mean_sound_speed_km_per_s": 2.32, "debye_temperature_K": 284, "minimum_lattice_thermal_conductivity_W_per_m_K": 0.75}, "ground_state": {"method": "r²SCAN", "program": "dft", "energy_above_hull_meV_per_atom": 0, "magnetic_order": "none"}, "run_times": {"this_property": ["r²SCAN relaxation in a fixed cell for the elastic constants, 13 runs (18 atoms, 80 k-points): from 57 s (6 steps) to 1.7 min (10 steps) on 16 vCPUs (AMD EPYC), summing to 17 min."]}}